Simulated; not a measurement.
{"formula": "MnNi5Sb", "space_group": "P4/mmm", "property": "magnetic ground state among collinear orders", "method": {"name": "r²SCAN", "program": "dft", "known_error": "On metals of V to Ni other than oxides and halides in our tests, it told rightly whether a magnet has a net moment or is an antiferromagnet in 82 of 96, made strong magnets' net moments 14% too large on average, and gave moments to 13 of 22 that have no magnetic order. Its competing phases and elements may have used any of our builds. Put on one zero, their energies agreed within 0.13 meV per atom in nine of ten, but about one magnetic run in fifty ended in another state."}, "notes": ["The moments are spins alone, and a site's is that within a sphere whose radius is about 0.4 of its atom's shortest bond.", "A label such as Ni1 counts that element's sites, in the structure's order.", "The values with spin–orbit coupling rest on a further run, with no atom moved and the spins started along c. All the others leave it out.", "Moments that are too large can reverse the polarisation's sign, as they do in iron.", "In our tests r²SCAN made most magnetic metals' net moments too large, a few by over half. A weak moment can be several times too large, and even a large one may not be real."], "caution": "Some of these results are doubtful; see the notes after them.", "values": {"magnetic_order": "ferromagnetic", "kind_of_order_is_decided_in_this_method": true, "net_moment_μB_per_formula_unit": 5.5, "magnetisation_T": 0.7, "site_moments_μB": {"Mn": 3.6, "Ni1": 0.69, "Ni2": 0.36, "Sb": -0.04}, "spin_polarisation_at_fermi_level_percent": -25, "with_spin_orbit": {"sizes_of_spin_moments_μB": {"Mn": 3.59, "Ni": {"from": 0.37, "to": 0.73}}, "net_spin_moment_μB_per_formula_unit": 5.55}, "without_it_on_the_same_k_points": {"sizes_of_spin_moments_μB": {"Mn": 3.59, "Ni": {"from": 0.37, "to": 0.73}}, "net_spin_moment_μB_per_formula_unit": 5.57}, "list_of_orders": [{"order": "parallel spins", "energy_meV_per_magnetic_atom": 0}, {"order": "spins opposed in none of the Mn–Mn pairs at 3.57 Å and half at 7.19 Å", "energy_meV_per_magnetic_atom": 6.0}, {"order": "spins opposed in none of the Mn–Mn pairs at 3.57 Å and all at 7.19 Å", "energy_meV_per_magnetic_atom": 8.4}, {"order": "spins opposed in half of the Mn–Mn pairs at 3.57 Å and all at 7.19 Å", "energy_meV_per_magnetic_atom": 88}, {"order": "spins opposed in all of the Mn–Mn pairs at 3.57 Å and none at 7.19 Å", "energy_meV_per_magnetic_atom": 103}]}, "structure": {"cell": {"a": 3.565, "c": 7.191}, "sites": [["Mn", "1a", 0, 0, 0], ["Ni", "1c", 0.5, 0.5, 0], ["Ni", "4i", 0, 0.5, 0.2443], ["Sb", "1d", 0.5, 0.5, 0.5]], "relaxed_in": "r²SCAN", "starting_structure": "a calculated one from the Alexandria database"}, "ground_state": {"method": "r²SCAN", "program": "dft", "energy_above_hull_meV_per_atom": 98}, "notes_on_the_results": {"notes": ["By their coarse meshes of k-points, the list's energies can be several meV off.", "The polarisation is averaged over about 0.1 eV, and is negative since it favours the minority spin.", "This is the lowest state found from eight collinear starts. The list's distances and energies, per magnetic atom, are from rougher runs with fewer k-points, on the structure relaxed from parallel spins. With the full k-points, and relaxed only where that promised a gain, the best other state of short period (spins opposed in none of the pairs at 3.57 Å and all at 7.19 Å) lies 15.2 meV per magnetic atom higher. An order that turns over less often, as with two layers up and two down, or unevenly, as with one spin in four, lies closer to parallel spins, at +9.3 meV per magnetic atom with the full k-points, but isn't counted as the best other state. The list leaves out further states, from +89 up. The atoms that count as magnetic here are all of the Mn and 1/5 of the Ni."]}}